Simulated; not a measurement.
{"formula": "HgZnI2", "space_group": "Cmme", "property": "effective masses", "method": {"name": "r²SCAN+rVV10 without spin–orbit coupling or phonons, as the bare bands' conductivity masses, averaged over each edge's carriers at 300 K", "program": "The DFT code and BoltzTraP2 26.3.1", "known_error": "In our tests against HSE06 with spin–orbit coupling, r²SCAN's mean masses were 8% off for the electrons of 12 semiconductors and 13% off for the holes of nine, which were mostly too light."}, "notes": ["A carrier's mass is the harmonic mean over directions.", "The distance to the next band is the least at one k-point, among the states within 0.1 eV of the edge.", "Spin–orbit coupling on its heavy atoms can change the masses markedly.", "Coordinates of k are in the reciprocal axes of the conventional cell.", "The remaining notes are on the crystal's structure and ground state.", "The gap of a halide in r²SCAN+rVV10 is typically 25 to 35% too narrow, by our tests.", "With spin–orbit coupling a gap in r²SCAN+rVV10 is usually too narrow, so it needn't be nearer the real one than the gap without."], "values": {"electron_mass_mₑ": 0.37, "electron_masses_by_direction_mₑ": {"along a": 0.24, "along b": 0.49, "along c": 0.59}, "electron_density_of_states_mass_mₑ": 0.4, "effective_density_of_conduction_states_at_300_K_per_cm3": 6.3e+18, "conduction_bottom_at": "zone-boundary point k = (0, 1, 0)", "distance_to_the_next_conduction_band_eV": 0.93, "hole_mass_mₑ": 0.86, "hole_masses_by_direction_mₑ": {"along c": 0.56, "along b": 0.9, "along a": 1.7}, "hole_density_of_states_mass_mₑ": 1.7, "effective_density_of_valence_states_at_300_K_per_cm3": 5.6e+19, "valence_top_at": "zone-boundary point k = (0, 1, 0)", "distance_to_the_next_valence_band_eV": 0.25}, "structure": {"cell": {"a": 6.488, "b": 14.403, "c": 6.282}, "sites": [["Hg", "4g", 0, 0.25, 0.2758], ["Zn", "4a", 0.25, 0, 0], ["I", "8m", 0, 0.0993, 0.7637]], "relaxed_in": "r²SCAN+rVV10", "starting_structure": "a calculated one from the Alexandria database"}, "ground_state": {"method": "r²SCAN+rVV10", "program": "dft", "energy_above_hull_meV_per_atom": 101, "magnetic_order": "none"}, "notes_on_the_results": {"notes": ["The remaining notes are on the crystal's structure and ground state.", "The crystal's strongest bonds, judged by their lengths, formed chains before its relaxation, and now form a three-dimensional network."]}, "run_times": {"this_property": ["r²SCAN+rVV10 single point with band energies (8 atoms, 36 k-points, bands at 42 k-points): 18 s on 4 vCPUs (Intel Xeon).", "r²SCAN+rVV10 single point with band energies, 5 runs (8 atoms, 36 k-points): from 15 s to 33 s (both of those: bands at 320 k-points) on 16 vCPUs (Intel Xeon), summing to 99 s.", "BoltzTraP2, band interpolation and Boltzmann transport (8 atoms, 3 bands, 696 irreducible k-points): 17 s on 4 vCPUs (AMD EPYC).", "Together these used 29 vCPU-minutes."]}}